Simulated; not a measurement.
{"material": "amorphous P₀.₇Sc₀.₃O₂.₂ on InGaP₂", "family": "amorphous insulators on silicon, germanium and other cubic channels", "design": {"channel": "InGaP2", "host": "P", "guest": "Sc", "share": 0.3, "nitrogen": 0}, "what": "one periodic stack of amorphous P₀.₇Sc₀.₃O₂.₂ and InGaP₂(001), with two interfaces", "formula": "Ga24In24Sc13O109P71", "method": "A stack is periodic, with two abrupt interfaces on InGaP₂(001), and has no native oxide, interlayer, hydrogen or fixed charge. Both of the channel's faces end in Ga and In. The insulator has just enough extra anions to take the electrons of the faces' cut bonds. The channel is an unstrained, ordered cell of eight atoms, and not a random alloy. The insulator was melted and quenched between the faces by the learned potential PET-MAD, with every mass set to 25 u, under restraints that keep the channel whole, its back bonds free of anions, the anions apart and the film unpolarised. Then r²SCAN relaxed it for up to about eight steps at one k-point, with the channel's inner planes held, and lined up the two sides by the potentials at their atoms. The insulator's edges are medians over 5 cells of the glass alone, which PET-MAD quenched and r²SCAN relaxed. They are from PBE0 with 1/ε∞ of exact exchange, in one snapshot of PET-MAD's zero-point and 300 K vibrations. The channel's edges are HSE06's at r²SCAN's lattice, with the valence edge raised as spin–orbit coupling raises r²SCAN's. The code is our DFT code, but for the channel's lattice and spin–orbit shift and the glass's ε∞, which are VASP's.", "check_against_measurements": {"summary": "This method failed its check, against internal photoemission from one group on 12 channels and photoemission from seven groups on silicon. Between channels, a change in the insulator's conduction edge over the channel's valence edge was 0.68 eV off (root mean square), where 0.5 was allowed and predicting no change gives 0.70. A change of insulator was 0.69 eV off for electrons, against 0.64, and 0.87 for holes, against 0.92. Without silica, both were about twice as far off as predicting no change. Against internal photoemission, the conduction edges of insulators other than silica lay 0.5 eV too low on silicon, on average, and 0.5 eV too high on germanium. Barriers for holes were 0.7 eV too high on average, and Al₂O₃'s and HfO₂'s on silicon 0.9 to 2.3 eV too high. Nine of the alloy channels weren't compared, SiGe among them. The channel's gap, which the barrier for electrons subtracts, is unchecked, as are the density, the permittivity and the bonds.", "properties": {}}, "caveats": ["The potential feels no long-range field, and it sets where the ions near the interface end up, and so the interface's dipole. Melting eight pairs again in r²SCAN moved their mean barriers by up to 0.7 eV, and the standard errors leave that out.", "A stack has a gap if r²SCAN gives it over 0.3 eV at its one k-point. The others are averaged in, and the mean is unsound if they are the majority.", "By our own rule, a cell is partly crystallised if its cations' strongest Bragg peak is over half a perfect crystal's. Glassy ones have 0.15 to 0.4 of it, and some lie between.", "The hybrid's gaps of these glasses can miss those of real films by about 2 eV either way. Silica's is 9.9 eV against a measured 8.9 (Afanas'ev and Stesmans, 2000)."], "this_stack": {"electron_barrier_ev": 3.156, "hole_barrier_ev": 4.176, "r2scan_gap_at_one_k_point_ev": 1.063}, "mean_of_all_stacks": {"electron_barrier_ev": 3.715, "hole_barrier_ev": 3.619, "percent_with_a_gap": 80.0}, "partly_crystallised": false, "strongest_bragg_peak_of_the_cations": 0.2, "mean_atom_of_the_channel_faces": {"bonds_to_insulator_anions": 2.312, "bonds_to_insulator_cations": 0.188, "bonds_along_the_face": 0.0, "share_with_under_four_bonds": 0.0}, "largest_force_left_ev_angstrom": 0.365, "quench_ps": 14.4, "structure_from_learned_potential": {"lattice_angstrom": [[11.355, 0.0, 0.0], [0.0, 11.355, 0.0], [0.0, 0.0, 37.239]], "sites_fractional": [["Ga", 0.0026, 0.0233, 0.3788], ["In", 0.2731, 0.2842, 0.3832], ["Ga", 0.0169, 0.4166, 0.3951], ["In", 0.2792, 0.7776, 0.3829], ["Ga", 0.5008, 0.9806, 0.3728], ["In", 0.7348, 0.2617, 0.3805], ["Ga", 0.4949, 0.5175, 0.3753], ["In", 0.7131, 0.7181, 0.3777], ["P", 0.1168, 0.3689, 0.3413], ["P", 0.39, 0.131, 0.3443], ["P", 0.1139, 0.879, 0.3473], ["P", 0.3802, 0.6384, 0.3389], ["P", 0.6126, 0.3855, 0.3399], ["P", 0.8827, 0.1416, 0.3422], ["P", 0.6182, 0.8662, 0.3362], ["P", 0.8878, 0.6202, 0.3479], ["Ga", 0.002, 0.2522, 0.3033], ["In", 0.2502, 0.0034, 0.3064], ["Ga", 0.9925, 0.7481, 0.3078], ["In", 0.2471, 0.5029, 0.3048], ["Ga", 0.5011, 0.2506, 0.3041], ["In", 0.7562, 0.0048, 0.3043], ["Ga", 0.499, 0.7478, 0.301], ["In", 0.7588, 0.5089, 0.3048], ["P", 0.1144, 0.125, 0.2668], ["P", 0.3856, 0.375, 0.2668], ["P", 0.1144, 0.625, 0.2668], ["P", 0.3856, 0.875, 0.2668], ["P", 0.6144, 0.125, 0.2668], ["P", 0.8856, 0.375, 0.2668], ["P", 0.6144, 0.625, 0.2668], ["P", 0.8856, 0.875, 0.2668], ["Ga", 0.0, 0.0, 0.2287], ["In", 0.25, 0.25, 0.2287], ["Ga", 0.0, 0.5, 0.2287], ["In", 0.25, 0.75, 0.2287], ["Ga", 0.5, 0.0, 0.2287], ["In", 0.75, 0.25, 0.2287], ["Ga", 0.5, 0.5, 0.2287], ["In", 0.75, 0.75, 0.2287], ["P", 0.1144, 0.375, 0.1906], ["P", 0.3856, 0.125, 0.1906], ["P", 0.1144, 0.875, 0.1906], ["P", 0.3856, 0.625, 0.1906], ["P", 0.6144, 0.375, 0.1906], ["P", 0.8856, 0.125, 0.1906], ["P", 0.6144, 0.875, 0.1906], ["P", 0.8856, 0.625, 0.1906], ["Ga", 0.0, 0.25, 0.1525], ["In", 0.25, 0.0, 0.1525], ["Ga", 0.0, 0.75, 0.1525], ["In", 0.25, 0.5, 0.1525], ["Ga", 0.5, 0.25, 0.1525], ["In", 0.75, 0.0, 0.1525], ["Ga", 0.5, 0.75, 0.1525], ["In", 0.75, 0.5, 0.1525], ["P", 0.1144, 0.125, 0.1143], ["P", 0.3856, 0.375, 0.1143], ["P", 0.1144, 0.625, 0.1143], ["P", 0.3856, 0.875, 0.1143], ["P", 0.6144, 0.125, 0.1143], ["P", 0.8856, 0.375, 0.1143], ["P", 0.6144, 0.625, 0.1143], ["P", 0.8856, 0.875, 0.1143], ["Ga", 0.0086, 0.9965, 0.0761], ["In", 0.2465, 0.254, 0.072], ["Ga", 0.9991, 0.498, 0.0739], ["In", 0.2502, 0.7467, 0.0752], ["Ga", 0.4969, 0.0068, 0.0788], ["In", 0.7546, 0.2468, 0.0762], ["Ga", 0.4952, 0.5026, 0.0768], ["In", 0.7558, 0.7463, 0.0786], ["P", 0.112, 0.3813, 0.0302], ["P", 0.3968, 0.1227, 0.0348], ["P", 0.1298, 0.8829, 0.0357], ["P", 0.3717, 0.6093, 0.0361], ["P", 0.6262, 0.3893, 0.0415], ["P", 0.884, 0.1095, 0.0391], ["P", 0.621, 0.8858, 0.0464], ["P", 0.8863, 0.6305, 0.0379], ["Ga", 0.9871, 0.2391, 0.0011], ["In", 0.2988, 0.968, 0.9943], ["Ga", 0.0054, 0.7573, 0.0001], ["In", 0.2044, 0.5291, 0.9795], ["Ga", 0.5285, 0.2543, 0.0054], ["In", 0.762, 0.9684, 0.9997], ["Ga", 0.5012, 0.7518, 0.018], ["In", 0.721, 0.5437, 0.9987], ["O", 0.5354, 0.7727, 0.7929], ["P", 0.1061, 0.0623, 0.938], ["O", 0.2281, 0.0115, 0.9453], ["O", 0.8384, 0.9059, 0.4859], ["O", 0.017, 0.9723, 0.9269], ["O", 0.8129, 0.2887, 0.5225], ["Sc", 0.8492, 0.8899, 0.9252], ["P", 0.0199, 0.1683, 0.7354], ["O", 0.5228, 0.8435, 0.5018], ["O", 0.7272, 0.5007, 0.6253], ["O", 0.7066, 0.0554, 0.521], ["O", 0.6554, 0.1799, 0.981], ["O", 0.4475, 0.3135, 0.9664], ["O", 0.8653, 0.6988, 0.5035], ["O", 0.5395, 0.7523, 0.9185], ["P", 0.0486, 0.9225, 0.6123], ["P", 0.987, 0.5244, 0.5907], ["O", 0.5991, 0.4107, 0.5541], ["Sc", 0.768, 0.8793, 0.5954], ["O", 0.1524, 0.8419, 0.605], ["O", 0.2319, 0.7047, 0.5236], ["O", 0.1128, 0.2218, 0.8405], ["O", 0.0036, 0.5634, 0.4177], ["O", 0.9699, 0.3158, 0.4795], ["Sc", 0.51, 0.7662, 0.4449], ["P", 0.0639, 0.4556, 0.9026], ["O", 0.0807, 0.1561, 0.6949], ["O", 0.1496, 0.4934, 0.8761], ["Sc", 0.143, 0.167, 0.5789], ["O", 0.901, 0.2213, 0.7271], ["O", 0.0142, 0.0018, 0.8271], ["O", 0.6523, 0.2932, 0.4318], ["O", 0.6289, 0.3228, 0.7496], ["O", 0.3445, 0.3969, 0.4752], ["Sc", 0.3119, 0.5742, 0.4945], ["O", 0.2682, 0.5378, 0.5835], ["O", 0.8075, 0.0742, 0.8214], ["P", 0.7597, 0.2105, 0.9558], ["O", 0.2901, 0.0624, 0.5788], ["O", 0.7472, 0.0416, 0.6149], ["O", 0.8126, 0.5291, 0.4687], ["Sc", 0.2034, 0.8263, 0.4825], ["Sc", 0.2101, 0.7059, 0.5738], ["O", 0.3448, 0.0627, 0.7154], ["O", 0.3578, 0.5021, 0.9459], ["O", 0.1441, 0.3524, 0.4205], ["O", 0.3902, 0.8582, 0.5606], ["O", 0.676, 0.865, 0.4227], ["Sc", 0.7912, 0.3625, 0.4563], ["O", 0.853, 0.2881, 0.9743], ["O", 0.1638, 0.1688, 0.4733], ["O", 0.8082, 0.0937, 0.9434], ["P", 0.4986, 0.8923, 0.8023], ["O", 0.1024, 0.1043, 0.4101], ["O", 0.6134, 0.8769, 0.5646], ["Sc", 0.7416, 0.2569, 0.7119], ["Sc", 0.7596, 0.3651, 0.5696], ["O", 0.4695, 0.563, 0.5233], ["O", 0.8483, 0.5428, 0.9585], ["P", 0.2003, 0.0968, 0.4404], ["O", 0.7089, 0.7269, 0.6167], ["O", 0.621, 0.7145, 0.9832], ["P", 0.7842, 0.1537, 0.6333], ["O", 0.6696, 0.6987, 0.4683], ["O", 0.8367, 0.3978, 0.679], ["P", 0.6651, 0.0777, 0.8287], ["P", 0.2094, 0.4307, 0.5668], ["O", 0.9421, 0.5293, 0.8978], ["O", 0.6269, 0.9675, 0.8079], ["O", 0.8718, 0.3552, 0.4088], ["O", 0.1578, 0.5445, 0.4649], ["O", 0.4601, 0.1806, 0.762], ["O", 0.6635, 0.1188, 0.7375], ["O", 0.9064, 0.1259, 0.6542], ["O", 0.5612, 0.6224, 0.6592], ["O", 0.8892, 0.8503, 0.9776], ["P", 0.1171, 0.6193, 0.4322], ["O", 0.9067, 0.1101, 0.4945], ["P", 0.0443, 0.122, 0.657], ["O", 0.0798, 0.4236, 0.5874], ["O", 0.811, 0.2503, 0.6056], ["O", 0.6692, 0.9027, 0.9513], ["O", 0.7011, 0.1951, 0.6617], ["O", 0.3141, 0.1587, 0.4254], ["P", 0.3328, 0.985, 0.5491], ["O", 0.7379, 0.0593, 0.4536], ["O", 0.4304, 0.8714, 0.4044], ["O", 0.1186, 0.6841, 0.9748], ["P", 0.7554, 0.6281, 0.4886], ["O", 0.4621, 0.0259, 0.536], ["O", 0.0998, 0.203, 0.6301], ["O", 0.8271, 0.7095, 0.9131], ["O", 0.4592, 0.8526, 0.9769], ["O", 0.9314, 0.1411, 0.8727], ["O", 0.5952, 0.423, 0.4861], ["O", 0.0981, 0.7463, 0.4446], ["O", 0.0242, 0.2263, 0.5402], ["O", 0.2562, 0.3101, 0.5752], ["P", 0.7348, 0.9833, 0.4167], ["O", 0.8613, 0.9673, 0.4047], ["O", 0.6535, 0.0621, 0.3937], ["O", 0.2472, 0.9639, 0.5196], ["P", 0.0502, 0.2108, 0.8752], ["Sc", 0.1701, 0.3527, 0.4724], ["P", 0.516, 0.8926, 0.5386], ["P", 0.5719, 0.8043, 0.9528], ["O", 0.0053, 0.3263, 0.8922], ["O", 0.2117, 0.6178, 0.4026], ["P", 0.6761, 0.6328, 0.643], ["O", 0.4191, 0.398, 0.4015], ["O", 0.4633, 0.9581, 0.7638], ["O", 0.5267, 0.4088, 0.9098], ["O", 0.9321, 0.8627, 0.6192], ["O", 0.6335, 0.1873, 0.8031], ["Sc", 0.4788, 0.3382, 0.4477], ["O", 0.6726, 0.3552, 0.8602], ["P", 0.3793, 0.061, 0.7531], ["O", 0.8559, 0.933, 0.8718], ["O", 0.6372, 0.0959, 0.8663], ["O", 0.099, 0.2452, 0.7579], ["O", 0.0919, 0.4405, 0.9419], ["P", 0.5949, 0.1996, 0.7626], ["Sc", 0.1249, 0.1082, 0.7956], ["O", 0.0201, 0.048, 0.7524], ["P", 0.832, 0.4974, 0.6542], ["O", 0.283, 0.0721, 0.7817], ["O", 0.1865, 0.4491, 0.527], ["O", 0.0716, 0.1463, 0.9684], ["O", 0.6934, 0.5774, 0.5239], ["O", 0.9504, 0.5165, 0.6326], ["O", 0.0397, 0.021, 0.5847], ["P", 0.9079, 0.8261, 0.5146], ["O", 0.1305, 0.1465, 0.9033], ["O", 0.5715, 0.4974, 0.9682], ["P", 0.9345, 0.2393, 0.5111], ["O", 0.0399, 0.6407, 0.5822], ["P", 0.7897, 0.0343, 0.4921], ["O", 0.7912, 0.6191, 0.6706], ["P", 0.5786, 0.4896, 0.5215], ["P", 0.8359, 0.5796, 0.9199], ["O", 0.7218, 0.5138, 0.9051], ["O", 0.7118, 0.2956, 0.9252], ["P", 0.9043, 0.0262, 0.8477], ["O", 0.417, 0.9298, 0.8306], ["P", 0.6591, 0.3896, 0.8972], ["O", 0.2213, 0.9665, 0.4479], ["O", 0.0804, 0.9907, 0.6502], ["O", 0.858, 0.8543, 0.5504], ["P", 0.4722, 0.4355, 0.9494], ["O", 0.3538, 0.7149, 0.462], ["O", 0.5691, 0.6343, 0.4042], ["O", 0.8813, 0.492, 0.5686], ["O", 0.0353, 0.8408, 0.5096]]}, "structure_after_r2scan": {"lattice_angstrom": [[11.355, 0.0, 0.0], [0.0, 11.355, 0.0], [0.0, 0.0, 37.239]], "sites_fractional": [["Ga", 0.0148, 0.0223, 0.382], ["In", 0.2674, 0.2824, 0.3839], ["Ga", 0.0143, 0.4253, 0.3962], ["In", 0.2859, 0.7725, 0.3831], ["Ga", 0.5122, 0.9777, 0.3762], ["In", 0.7401, 0.2534, 0.3793], ["Ga", 0.4982, 0.51, 0.3767], ["In", 0.7205, 0.7097, 0.3769], ["P", 0.1145, 0.3713, 0.3422], ["P", 0.3952, 0.1287, 0.3471], ["P", 0.1181, 0.8761, 0.3488], ["P", 0.3859, 0.6344, 0.3398], ["P", 0.6159, 0.3816, 0.3403], ["P", 0.8896, 0.1339, 0.3439], ["P", 0.6224, 0.8634, 0.3375], ["P", 0.8942, 0.6163, 0.3477], ["Ga", 0.002, 0.252, 0.3036], ["In", 0.2526, 0.004, 0.3074], ["Ga", 0.9938, 0.747, 0.3074], ["In", 0.2477, 0.5027, 0.305], ["Ga", 0.501, 0.2499, 0.3046], ["In", 0.7567, 0.0034, 0.3045], ["Ga", 0.5004, 0.749, 0.3013], ["In", 0.7593, 0.5085, 0.3048], ["P", 0.1144, 0.125, 0.2668], ["P", 0.3856, 0.375, 0.2668], ["P", 0.1144, 0.625, 0.2668], ["P", 0.3856, 0.875, 0.2668], ["P", 0.6144, 0.125, 0.2668], ["P", 0.8856, 0.375, 0.2668], ["P", 0.6144, 0.625, 0.2668], ["P", 0.8856, 0.875, 0.2668], ["Ga", 0.0, 0.0, 0.2287], ["In", 0.25, 0.25, 0.2287], ["Ga", 0.0, 0.5, 0.2287], ["In", 0.25, 0.75, 0.2287], ["Ga", 0.5, 0.0, 0.2287], ["In", 0.75, 0.25, 0.2287], ["Ga", 0.5, 0.5, 0.2287], ["In", 0.75, 0.75, 0.2287], ["P", 0.1144, 0.375, 0.1906], ["P", 0.3856, 0.125, 0.1906], ["P", 0.1144, 0.875, 0.1906], ["P", 0.3856, 0.625, 0.1906], ["P", 0.6144, 0.375, 0.1906], ["P", 0.8856, 0.125, 0.1906], ["P", 0.6144, 0.875, 0.1906], ["P", 0.8856, 0.625, 0.1906], ["Ga", 0.0, 0.25, 0.1525], ["In", 0.25, 0.0, 0.1525], ["Ga", 0.0, 0.75, 0.1525], ["In", 0.25, 0.5, 0.1525], ["Ga", 0.5, 0.25, 0.1525], ["In", 0.75, 0.0, 0.1525], ["Ga", 0.5, 0.75, 0.1525], ["In", 0.75, 0.5, 0.1525], ["P", 0.1144, 0.125, 0.1143], ["P", 0.3856, 0.375, 0.1143], ["P", 0.1144, 0.625, 0.1143], ["P", 0.3856, 0.875, 0.1143], ["P", 0.6144, 0.125, 0.1143], ["P", 0.8856, 0.375, 0.1143], ["P", 0.6144, 0.625, 0.1143], ["P", 0.8856, 0.875, 0.1143], ["Ga", 0.0089, 0.9951, 0.0761], ["In", 0.246, 0.2527, 0.0719], ["Ga", 0.9986, 0.4963, 0.0735], ["In", 0.2506, 0.745, 0.0752], ["Ga", 0.4972, 0.0057, 0.0788], ["In", 0.7545, 0.2465, 0.076], ["Ga", 0.4939, 0.5033, 0.0768], ["In", 0.7569, 0.745, 0.0782], ["P", 0.1087, 0.3753, 0.0296], ["P", 0.3912, 0.1175, 0.0354], ["P", 0.1259, 0.878, 0.0356], ["P", 0.368, 0.6045, 0.0358], ["P", 0.6224, 0.3873, 0.0416], ["P", 0.8813, 0.1042, 0.0396], ["P", 0.6207, 0.8846, 0.0463], ["P", 0.8806, 0.6225, 0.0375], ["Ga", 0.9827, 0.2316, 0.0009], ["In", 0.2928, 0.9627, 0.9942], ["Ga", 0.0003, 0.7491, 0.0008], ["In", 0.1901, 0.5148, 0.9768], ["Ga", 0.5217, 0.2498, 0.007], ["In", 0.7585, 0.9664, 0.9984], ["Ga", 0.4954, 0.7513, 0.0196], ["In", 0.709, 0.5411, 0.9979], ["O", 0.479, 0.7562, 0.8094], ["P", 0.0959, 0.0496, 0.9383], ["O", 0.2185, 0.0006, 0.9454], ["O", 0.9016, 0.8877, 0.4916], ["O", 0.0056, 0.9587, 0.929], ["O", 0.803, 0.2629, 0.5274], ["Sc", 0.8405, 0.8683, 0.9261], ["P", 0.9922, 0.1495, 0.7358], ["O", 0.4599, 0.8464, 0.499], ["O", 0.7094, 0.4859, 0.6202], ["O", 0.7701, 0.003, 0.5348], ["O", 0.6494, 0.1716, 0.9841], ["O", 0.4379, 0.304, 0.9679], ["O", 0.8788, 0.6683, 0.4913], ["O", 0.5264, 0.7437, 0.9199], ["P", 0.0327, 0.9261, 0.6052], ["P", 0.9746, 0.5029, 0.5934], ["O", 0.5952, 0.4024, 0.552], ["Sc", 0.7506, 0.8787, 0.5834], ["O", 0.1347, 0.8447, 0.5972], ["O", 0.261, 0.6979, 0.5207], ["O", 0.0984, 0.1973, 0.8388], ["O", 0.0023, 0.5689, 0.4225], ["O", 0.9476, 0.3191, 0.4806], ["Sc", 0.5186, 0.7518, 0.4424], ["P", 0.0482, 0.4345, 0.901], ["O", 0.0549, 0.1219, 0.6959], ["O", 0.1345, 0.4712, 0.8747], ["Sc", 0.1264, 0.1845, 0.5817], ["O", 0.8792, 0.2104, 0.725], ["O", 0.0023, 0.9773, 0.826], ["O", 0.6499, 0.2763, 0.429], ["O", 0.6016, 0.2974, 0.7527], ["O", 0.3411, 0.3825, 0.4762], ["Sc", 0.3236, 0.5605, 0.4922], ["O", 0.2528, 0.546, 0.5828], ["O", 0.7912, 0.0392, 0.8215], ["P", 0.7514, 0.203, 0.958], ["O", 0.2679, 0.072, 0.5799], ["O", 0.7201, 0.0239, 0.6141], ["O", 0.7662, 0.5427, 0.4508], ["Sc", 0.2502, 0.8192, 0.4811], ["Sc", 0.1721, 0.7042, 0.5649], ["O", 0.369, 0.0355, 0.7112], ["O", 0.3437, 0.4867, 0.9449], ["O", 0.1369, 0.35, 0.422], ["O", 0.3687, 0.8665, 0.5639], ["O", 0.713, 0.8378, 0.4226], ["Sc", 0.7762, 0.3644, 0.4527], ["O", 0.845, 0.281, 0.9759], ["O", 0.1683, 0.1663, 0.4737], ["O", 0.7995, 0.0854, 0.946], ["P", 0.4614, 0.883, 0.8088], ["O", 0.1357, 0.0996, 0.4088], ["O", 0.5902, 0.871, 0.5554], ["Sc", 0.7136, 0.2396, 0.7136], ["Sc", 0.7456, 0.3482, 0.5725], ["O", 0.4887, 0.5569, 0.5157], ["O", 0.8346, 0.5244, 0.9576], ["P", 0.2212, 0.0983, 0.4424], ["O", 0.7032, 0.7188, 0.6079], ["O", 0.6117, 0.7088, 0.9843], ["P", 0.7591, 0.1309, 0.6346], ["O", 0.6609, 0.7181, 0.4793], ["O", 0.7919, 0.3913, 0.6796], ["P", 0.6503, 0.0492, 0.831], ["P", 0.2045, 0.4326, 0.5678], ["O", 0.9261, 0.5078, 0.8964], ["O", 0.6012, 0.9433, 0.8102], ["O", 0.869, 0.3587, 0.4077], ["O", 0.1642, 0.54, 0.4655], ["O", 0.4453, 0.1423, 0.7673], ["O", 0.651, 0.0964, 0.7409], ["O", 0.8815, 0.0983, 0.6549], ["O", 0.5404, 0.6203, 0.6471], ["O", 0.88, 0.8369, 0.9784], ["P", 0.1206, 0.6212, 0.4347], ["O", 0.9128, 0.1062, 0.4932], ["P", 0.0188, 0.1048, 0.657], ["O", 0.0772, 0.4111, 0.5904], ["O", 0.7897, 0.233, 0.6092], ["O", 0.6641, 0.8915, 0.9506], ["O", 0.6784, 0.1692, 0.6642], ["O", 0.3346, 0.1699, 0.4305], ["P", 0.3046, 0.9887, 0.5513], ["O", 0.7384, 0.0066, 0.4662], ["O", 0.4399, 0.8661, 0.4061], ["O", 0.1097, 0.6724, 0.9749], ["P", 0.7491, 0.6223, 0.4824], ["O", 0.4322, 0.0293, 0.5351], ["O", 0.0682, 0.1992, 0.6331], ["O", 0.8158, 0.691, 0.9128], ["O", 0.4552, 0.8523, 0.978], ["O", 0.918, 0.1172, 0.8712], ["O", 0.5954, 0.3892, 0.4841], ["O", 0.1154, 0.7476, 0.4497], ["O", 0.025, 0.2325, 0.5382], ["O", 0.2578, 0.3146, 0.5765], ["P", 0.7515, 0.9658, 0.4235], ["O", 0.8801, 0.9858, 0.4147], ["O", 0.6614, 0.0419, 0.4035], ["O", 0.2179, 0.9544, 0.5231], ["P", 0.0361, 0.1888, 0.8738], ["Sc", 0.1641, 0.3507, 0.4738], ["P", 0.4794, 0.8932, 0.5361], ["P", 0.5631, 0.7976, 0.9534], ["O", 0.9901, 0.3045, 0.8904], ["O", 0.2046, 0.6187, 0.4025], ["P", 0.6596, 0.6293, 0.6339], ["O", 0.417, 0.3943, 0.4027], ["O", 0.439, 0.9201, 0.7656], ["O", 0.5138, 0.3932, 0.9102], ["O", 0.9134, 0.8699, 0.6083], ["O", 0.6208, 0.1626, 0.8064], ["Sc", 0.4657, 0.3093, 0.4461], ["O", 0.6608, 0.3306, 0.8616], ["P", 0.3709, 0.0282, 0.7503], ["O", 0.8515, 0.9066, 0.8725], ["O", 0.6306, 0.0668, 0.8691], ["O", 0.077, 0.2232, 0.7572], ["O", 0.0749, 0.4222, 0.9405], ["P", 0.5782, 0.1724, 0.7664], ["Sc", 0.1102, 0.0835, 0.794], ["O", 0.9833, 0.0322, 0.7543], ["P", 0.8027, 0.4836, 0.6524], ["O", 0.2537, 0.0399, 0.7702], ["O", 0.1766, 0.4473, 0.5281], ["O", 0.064, 0.1376, 0.9678], ["O", 0.7132, 0.5413, 0.5159], ["O", 0.929, 0.4856, 0.6343], ["O", 0.0286, 0.0332, 0.5806], ["P", 0.9188, 0.773, 0.5171], ["O", 0.1171, 0.1283, 0.9022], ["O", 0.5564, 0.4914, 0.9679], ["P", 0.9248, 0.236, 0.5119], ["O", 0.0195, 0.6237, 0.5877], ["P", 0.8256, 0.0011, 0.4991], ["O", 0.7667, 0.6118, 0.6644], ["P", 0.587, 0.4698, 0.5169], ["P", 0.8224, 0.5607, 0.9189], ["O", 0.7065, 0.4987, 0.9042], ["O", 0.6986, 0.2862, 0.9279], ["P", 0.893, 0.9995, 0.8473], ["O", 0.3868, 0.959, 0.8312], ["P", 0.6457, 0.3729, 0.8978], ["O", 0.2523, 0.9712, 0.4504], ["O", 0.0633, 0.9801, 0.6453], ["O", 0.8303, 0.7743, 0.5463], ["P", 0.4599, 0.4243, 0.9495], ["O", 0.363, 0.6933, 0.4562], ["O", 0.5752, 0.6283, 0.4049], ["O", 0.8772, 0.463, 0.569], ["O", 0.046, 0.767, 0.5254]]}, "definitions": "The barrier for holes is the channel's valence edge less the insulator's, and that for electrons is the insulator's conduction edge less the channel's. By our own rule, the glass's valence edge passes over one filled level for every 20 anions, which in oxides usually puts it 0.2 to 0.7 eV under the highest, and with nitrogen can put it further. Its conduction edge passes over up to as many empty levels that are spread over fewer than ten atoms.", "run_times": ["r²SCAN and HSE06 on the channel's crystal in our DFT code (8 atoms): 85 s on 16 vCPUs (Intel Xeon).", "melt, quench and vibrations of the glass with PET-MAD, 6 runs (109 atoms): 4,209 to 4,578 s each on 4 vCPUs (AMD EPYC).", "r²SCAN relaxation of the glass in our DFT code, 5 runs (109 atoms): 296 to 672 s each on 16 vCPUs (AMD EPYC, Intel Xeon).", "levels of the glass in our DFT code, once with HSE06 and twice with dielectric-dependent PBE0, 5 runs (109 atoms): 243 to 1,082 s each on 16 vCPUs (AMD EPYC, Intel Xeon).", "r²SCAN relaxation of the glass in our DFT code, with no result: 1,463 s on 16 vCPUs (AMD EPYC).", "melt and quench of the insulator on the channel with PET-MAD, 10 runs (241 atoms): 596 to 1,929 s each on 16 vCPUs (AMD EPYC, Intel Xeon).", "r²SCAN relaxation of the stack in our DFT code, 10 runs (241 atoms): 259 to 585 s each on 16 vCPUs (AMD EPYC, Intel Xeon)."]}